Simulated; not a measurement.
{"formula": "K2Ag2SnTe4", "space_group": "Fmm2", "property": "orbital make-up of the electronic states", "method": {"name": "r²SCAN+rVV10, with Löwdin's projections of the states", "program": "our DFT code", "known_error": "In our tests on 61 crystals, our DFT code and VASP agreed within 0.05 eV on a centre and 1 point on a share nine times in ten, but another choice of orbitals often changes a share by 10 to 60% of itself, and typically moves a centre by 0.1 eV, or by 0.3 for an early metal's d and 0.7 for a metal's p."}, "notes": ["Our DFT code projects the states on free atoms' orbitals, made orthogonal by Löwdin's method, and our own script averages over energy, so counts and shares are approximate.", "A shell's centre is the mean energy of the middle 80% of its filled states, over all its element's atoms, and its marks are the means around their 10% and 90% points. Its count includes its share of the bonds, so a formally empty shell has one too.", "Energies are from the valence-band top, and states are counted down to −12 eV, or −17 for K 3p, Sn 5s, Sn 5p, Te 5s and Te 5p. A shell may have gaps between its marks, so its centre is a mean and needn't be a level. Weight in a distant band can pull a mark far out, and the centre too.", "The shares of the highest filled and the lowest empty state are means over any states that are degenerate with them. Those within 0.3 eV can differ, since a flatter band nearby can outweigh that state.", "The rest of the states lies in shells that aren't named, such as most elements' outer s, or in no orbital, as between the atoms. Most metals' empty p shells aren't projected on, so their neighbours' counts and shares take in part of that weight.", "These states are calculated without spin–orbit coupling, which would split Sn 5p and Te 5p.", "The remaining notes are on the crystal's structure and ground state.", "r²SCAN+rVV10 puts Cu's and Ag's filled d levels too high, so such a compound's gap is typically 0.6 to 1.1 eV too narrow, and can close."], "structure": {"cell": {"a": 12.072, "b": 12.431, "c": 7.58}, "sites": [["K", "8b", 0.25, 0.25, 0], ["Ag", "8c", 0, 0.1133, 0.0958], ["Sn", "4a", 0, 0, 0.5197], ["Te", "8c", 0, 0.1761, 0.7451], ["Te", "8d", 0.1772, 0, 0.2828]], "relaxed_in": "r²SCAN+rVV10", "starting_structure": "a calculated one, made by putting other elements into a structure from the Materials Project or the Crystallography Open Database and relaxing it with the learned potential PET-OMat"}, "values": {"filled_shells": {"K 3p": {"electrons_per_atom": 6.0, "centre_eV": -14.35, "lower_mark_eV": -14.5, "upper_mark_eV": -14.3}, "Ag 4d": {"electrons_per_atom": 9.9, "centre_eV": -4.05, "lower_mark_eV": -4.8, "upper_mark_eV": -2.6}, "Sn 5s": {"electrons_per_atom": 1.4, "centre_eV": -8.1, "lower_mark_eV": -11.8, "upper_mark_eV": -5.5}, "Sn 5p": {"electrons_per_atom": 2.3, "centre_eV": null, "lower_mark_eV": null, "upper_mark_eV": -2.0}, "Te 5s": {"electrons_per_atom": 1.8, "centre_eV": -10.92, "lower_mark_eV": -11.8, "upper_mark_eV": -7.3}, "Te 5p": {"electrons_per_atom": 4.7, "centre_eV": -2.24, "lower_mark_eV": -4.8, "upper_mark_eV": -0.6}}, "shares_within_0.3_eV_of_the_valence_band_top_percent": {"Te 5p": 78, "Ag 4d": 17, "Sn 5p": 1, "the rest": 3}, "shares_within_0.3_eV_of_the_conduction_band_bottom_percent": {"Te 5p": 55, "Sn 5s": 30, "Ag 4d": 2, "Sn 5p": 1, "Te 5s": 1, "the rest": 11}, "shares_of_the_highest_filled_state_percent": {"Te 5p": 78, "Ag 4d": 19, "Sn 5p": 1, "the rest": 2}, "shares_of_the_lowest_empty_state_percent": {"Te 5p": 52, "Sn 5s": 32, "Ag 4d": 2, "the rest": 13}}, "ground_state": {"method": "r²SCAN+rVV10", "program": "our DFT code", "energy_above_hull_meV_per_atom": 1, "magnetic_order": "none"}, "notes_on_the_results": {"notes": ["Part of Sn 5p lies far down, among the s bands, which pull its lower mark down to −11.0 eV, and can pull its centre too, which comes out at −4.56 eV, so neither is given as a value.", "The highest energy at which K 3p holds most of the states is −14.26 eV, and the next band begins 2.10 eV above that."]}, "run_times": {"this_property": ["Our DFT code, r²SCAN+rVV10 single point with density of states (9 atoms, 5×5×5 k-mesh, 10×10×10 k-mesh for the density of states): 41 s on 16 vCPUs (AMD EPYC)."]}}